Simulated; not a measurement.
{"formula": "Zr6Ru7Ga16", "space_group": "Fm-3m", "property": "Mössbauer parameters", "of": {"nucleus": "99Ru"}, "method": {"name": "r²SCAN", "program": "dft", "known_error": "In our tests its isomer shifts missed 11 measured ones by 0.06 mm/s on average, of a range of 1.9."}, "notes": ["The parameters are for atoms at rest. Velocities are for the γ ray of 89.4 keV. The coupling is eQVzz, for the excited level's tabulated quadrupole moment Q of +231 mb (Stone, IAEA, INDC(NDS)-0833, 2021). A site's number counts its element's sites in the structure's order.", "The isomer shift is against Ru metal, from the density at the nucleus by a straight line that is fitted to the measured shifts of 11 sites. Four of those are complex ions, which we calculated in salts of our own choice. We haven't compared this nucleus's calculated couplings with measured ones."], "structure": {"cell": {"a": 12.322}, "sites": [["Zr", "24e", 0.2833, 0, 0], ["Ru", "4a", 0, 0, 0], ["Ru", "24d", 0, 0.25, 0.25], ["Ga", "32f", 0.1238, 0.1238, 0.1238], ["Ga", "32f", 0.3445, 0.3445, 0.3445]], "relaxed_in": "r²SCAN", "starting_structure": "a calculated one from the Materials Project"}, "values": {"sites": {"Ru1": {"isomer_shift_mm_per_s": -0.52, "quadrupole_coupling_mm_per_s": 0}, "Ru2": {"isomer_shift_mm_per_s": -0.35, "quadrupole_coupling_mm_per_s": -0.26, "Vzz_1e21_V_per_m2": -3.34, "asymmetry": 0.37, "Vzz_axis": "along ⟨110⟩"}}, "mean_isomer_shift_mm_per_s": -0.38}, "ground_state": {"method": "r²SCAN", "program": "dft", "energy_above_hull_meV_per_atom": 64, "magnetic_order": "none"}, "notes_on_the_results": {"notes": ["By Löwdin's projections, Ru1's d orbitals hold 7.62 electrons; Ru2's d orbitals hold 7.50 electrons, and dxy + dx²−y² − (dxz + dyz)/2 − dz² is −0.01, with z along the axis of Vzz. These counts move charge from anions to cations, so they compare only between sites with like neighbours, and to about 0.03 electron. A positive imbalance makes Vzz more positive, but uneven p orbitals, which aren't counted, often outweigh it."]}, "run_times": {"this_property": ["r²SCAN single point with electric field gradients (29 atoms, 6×6×6 k-mesh): 19 s on 16 vCPUs (Intel Xeon).", "r²SCAN single point with electric field gradients (29 atoms, 5×5×5 k-mesh): 21 s on 4 vCPUs (AMD EPYC).", "r²SCAN single point (29 atoms, 6×6×6 k-mesh): 31 s on 16 vCPUs (Intel Xeon).", "Together these used 15 vCPU-minutes."]}}